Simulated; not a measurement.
{"material": "amorphous SiO₂/largely crystalline HfO₂ with an oxide layer of 50% Pr and 50% Zr", "family": "dipole layers between amorphous silica and largely crystalline hafnia", "design": {"dopant": "Zr", "codopant": "Pr", "share": 50}, "added_cations_1e14_per_cm2": {"Pr": 3.63, "Zr": 3.63}, "method": "Learned potentials made this structure. NEP89 quenched the two films, and PET-MAD relaxed them, and then, with every mass set to 25 u, melted the middle of the stack at 5000 K, held it at 3200 K for 4.5 ps, cooled it to 1400 K in 9 ps and then to 100 K, and relaxed it. r²SCAN in our DFT code at 500 eV (PAW, Γ point, dipole correction) then relaxed it for up to 12 steps, towards 0.12 eV/Å. Atoms tagged 0 stayed where the potentials put them, and those tagged 2 moved as one body. The undoped stacks' and crystalline oxides' values were calculated beforehand in our DFT code, with the same PAW files. A threshold shift is the vacuum step of a blank, which is the same stack with a layer of HfO₂, less this stack's. The learned potential is poor for open 4f shells, so it melted La in place of Pr, and only the DFT relaxation tells the two apart. There Pr is trivalent, with its 4f electrons held in the core, so their levels are left out of the gap.", "check_against_measurements": "This method missed its check: for six elements, differences between mean shifts were 0.32 V off, where 0.25 was allowed and predicting no change gives 0.44. That supports a large change's direction, and not its size. The other quantities are unchecked. No measured shift was compared for Pr. No measured shift was compared for Zr.", "limits": "There is no silicon channel, gate metal or fixed charge, and the layer was put at the interface by hand. The potentials have no explicit long-range electrostatics. PET-MAD's energies favour large dipoles more than r²SCAN's do, so it probably exaggerates differences between layers. The slab's free faces can set its gap. The melt's height is fixed by an assumed volume for each oxide, which the added thickness mostly repeats.", "note": "This is one small glass. Its step scatters from glass to glass by 0.6 to 1.2 V, depending on the layer, so only the mean of many is a prediction. A state's shares are as our DFT code divides it among the atoms, and another division would give other shares.", "caution": "Some of these results are doubtful; see the notes after them.", "zero_of_the_shifts": "The blank only adds HfO₂ to HfO₂, which should shift nothing, yet its vacuum step lies 0.26 ± 0.05 V from that of the stack with no layer, for an unknown cause. So the zero of these shifts is unsure by about that much, and those from the blank were mostly more negative than the measured ones.", "threshold_shift_of_all_cells_V": {"mean": -0.477, "standard_error": 0.066, "cells": 127, "mean_from_the_stack_with_no_layer": -0.214}, "r2SCAN": {"vacuum_step_hafnia_less_silica_eV": -0.544, "slab_gap_eV": 4.027, "highest_filled_state_shares": {"Si": 0.0, "O": 0.95, "Hf": 0.05, "Pr": 0.0, "Zr": 0.0}, "lowest_empty_state_shares": {"Si": 0.0, "O": 0.38, "Hf": 0.48, "Pr": 0.03, "Zr": 0.11}, "threshold_shift_V": -1.477, "largest_force_left_eV_per_angstrom": 0.07, "dopants": {"Pr": {"effective_coordination_number": 5.09, "oxygen_bond_angstrom": 2.412, "share_of_its_oxygens_on_Si": 0.5, "share_of_its_oxygens_on_Hf": 0.5}, "Zr": {"effective_coordination_number": 4.99, "oxygen_bond_angstrom": 2.077, "share_of_its_oxygens_on_Si": 0.35, "share_of_its_oxygens_on_Hf": 0.55}}, "Si_O_Si_bridges": 42, "oxygens_on_one_Si": 12, "O_O_bonds": 0}, "structure_from_the_learned_potentials": {"cell_angstrom": [10.5, 10.5, 29.0], "elements": "Si O O Si O O Si O O O O O O O O O O O Si Si O Si O O O O Si Si O O Si O O Si Si O Si O Si Si O O O O Si Si O O O O O O O Si Si O O O Si Si Si O O Si O O O Si O O O Si O Hf Hf O Hf O O O Hf O O Hf O O O O O O Hf Hf Hf O O O O Hf O Hf Hf O O Hf Hf O O Hf O Hf Hf O Hf O Hf O Hf O O O O O Hf O O Hf O O O Hf O O O O O O O O O O O Hf O Hf O O Pr O Zr Zr O Pr O O Pr Zr O O O Zr O O O Pr O O", "tags": "1101100101110010011011110110010001000101000001111001001000110110100010101112221221122122211212112222111212211222211211112211221211212112212211121111111111111111111111", "positions_angstrom": [[5.123, 9.446, 10.946], [3.242, 6.64, 9.688], [6.627, 9.704, 5.268], [9.398, 1.773, 11.877], [9.372, 0.152, 12.072], [6.718, 4.893, 7.462], [4.509, 2.993, 8.175], [5.875, 2.963, 9.071], [7.6, 8.615, 7.559], [0.194, 2.305, 12.76], [4.44, 7.79, 16.295], [6.511, 9.285, 10.112], [5.556, 5.339, 5.124], [1.045, 4.351, 5.785], [4.096, 10.008, 9.825], [8.348, 3.036, 8.125], [1.243, 9.675, 5.399], [5.68, 6.258, 10.136], [7.255, 6.232, 10.462], [0.204, 8.68, 6.175], [4.395, 8.09, 11.485], [5.061, 9.728, 13.925], [3.485, 9.286, 14.206], [0.831, 0.739, 9.156], [4.457, 6.346, 7.244], [7.71, 4.727, 9.985], [5.653, 7.247, 15.403], [7.862, 9.688, 6.344], [9.864, 2.401, 6.088], [10.287, 4.768, 11.883], [4.021, 10.445, 8.284], [7.293, 3.114, 5.676], [2.915, 6.08, 5.151], [0.662, 2.33, 9.56], [3.371, 5.82, 8.307], [4.822, 3.277, 6.595], [7.117, 3.914, 8.705], [9.71, 2.24, 10.334], [1.555, 5.878, 6.041], [4.298, 6.555, 10.924], [3.652, 4.265, 8.724], [3.831, 10.454, 5.164], [1.917, 5.953, 7.622], [3.85, 1.557, 8.374], [6.113, 4.17, 6.123], [0.961, 3.656, 12.177], [8.945, 9.918, 9.329], [7.484, 6.244, 12.039], [5.299, 10.217, 12.356], [1.891, 1.73, 6.017], [5.171, 9.845, 7.303], [5.471, 5.718, 14.863], [8.015, 0.734, 6.833], [0.844, 2.901, 6.521], [0.062, 9.516, 12.059], [9.223, 9.119, 5.666], [2.683, 10.059, 7.449], [0.941, 3.118, 8.135], [0.068, 9.793, 9.149], [7.76, 8.829, 9.164], [2.395, 0.167, 5.962], [8.129, 7.345, 9.705], [8.11, 2.597, 12.385], [8.362, 2.306, 6.654], [1.571, 3.108, 10.716], [4.749, 7.971, 5.245], [0.517, 7.113, 5.783], [4.431, 6.442, 5.63], [1.417, 10.054, 12.751], [0.293, 8.938, 7.782], [0.502, 9.046, 10.536], [5.069, 9.499, 5.704], [1.921, 6.937, 15.194], [6.352, 2.058, 19.709], [10.275, 0.468, 16.765], [3.768, 9.112, 22.056], [4.886, 7.363, 22.345], [6.251, 0.36, 23.817], [10.379, 3.829, 20.244], [3.767, 5.617, 22.057], [4.883, 0.362, 22.342], [5.02, 3.951, 20.143], [1.78, 4.322, 13.393], [7.549, 9.106, 23.446], [3.768, 2.114, 22.055], [0.081, 9.272, 18.07], [9.019, 5.609, 22.057], [6.295, 2.106, 21.859], [8.693, 0.356, 23.868], [2.815, 8.84, 18.415], [9.513, 7.26, 18.32], [2.3, 9.11, 23.45], [1.441, 5.375, 19.734], [3.444, 3.864, 23.869], [2.314, 3.495, 19.326], [7.542, 3.702, 20.076], [8.693, 3.855, 23.867], [4.883, 3.865, 22.343], [8.698, 7.358, 23.874], [7.546, 2.106, 23.444], [3.942, 0.263, 18.262], [9.824, 7.063, 16.36], [3.359, 1.825, 13.832], [2.298, 2.113, 23.445], [8.964, 3.731, 18.648], [1.002, 3.863, 23.819], [9.02, 9.106, 22.056], [1.216, 9.311, 19.696], [7.109, 7.06, 16.121], [10.137, 7.358, 22.348], [10.133, 3.858, 22.344], [1.049, 9.101, 21.866], [7.548, 5.607, 23.446], [7.528, 2.259, 18.002], [6.557, 9.329, 19.683], [3.45, 7.365, 23.876], [0.97, 2.047, 19.791], [5.598, 7.369, 20.136], [0.251, 5.337, 18.16], [2.306, 0.617, 19.409], [6.296, 9.104, 21.862], [6.256, 7.358, 23.819], [3.898, 4.155, 18.109], [2.962, 4.155, 16.352], [6.252, 3.861, 23.817], [2.298, 5.613, 23.449], [10.466, 0.304, 20.306], [1.045, 2.106, 21.861], [8.448, 0.214, 16.05], [7.099, 4.844, 16.046], [6.296, 5.608, 21.861], [0.71, 1.721, 15.549], [1.046, 5.607, 21.863], [8.05, 8.414, 18.838], [7.51, 0.488, 20.077], [3.444, 0.364, 23.868], [9.018, 2.105, 22.053], [4.774, 2.13, 18.051], [1.006, 7.357, 23.824], [1.002, 0.362, 23.818], [4.92, 0.322, 20.176], [6.38, 5.526, 19.72], [0.346, 7.345, 19.989], [10.134, 0.357, 22.344], [5.688, 0.307, 14.924], [10.161, 8.189, 12.905], [4.005, 3.915, 14.22], [3.077, 5.863, 18.828], [8.467, 4.59, 12.596], [2.019, 0.629, 14.47], [5.814, 4.976, 17.772], [2.144, 7.476, 13.082], [3.767, 5.755, 12.186], [8.866, 4.181, 16.707], [8.794, 8.299, 14.876], [6.642, 1.222, 16.451], [5.877, 10.191, 17.826], [5.954, 8.338, 14.179], [10.294, 2.07, 18.163], [2.582, 8.548, 16.384], [3.022, 0.104, 16.437], [6.29, 3.076, 15.547], [8.246, 5.757, 18.891], [0.554, 4.911, 15.847], [0.75, 9.559, 15.548], [8.508, 5.148, 14.424]]}, "structure_after_r2SCAN": {"cell_angstrom": [10.5, 10.5, 29.0], "elements": "Si O O Si O O Si O O O O O O O O O O O Si Si O Si O O O O Si Si O O Si O O Si Si O Si O Si Si O O O O Si Si O O O O O O O Si Si O O O Si Si Si O O Si O O O Si O O O Si O Hf Hf O Hf O O O Hf O O Hf O O O O O O Hf Hf Hf O O O O Hf O Hf Hf O O Hf Hf O O Hf O Hf Hf O Hf O Hf O Hf O O O O O Hf O O Hf O O O Hf O O O O O O O O O O O Hf O Hf O O Pr O Zr Zr O Pr O O Pr Zr O O O Zr O O O Pr O O", "tags": "1101100101110010011011110110010001000101000001111001001000110110100010101112221221122122211212112222111212211222211211112211221211212112212211121111111111111111111111", "positions_angstrom": [[5.209, 9.407, 10.889], [3.343, 6.632, 9.686], [6.627, 9.704, 5.268], [9.423, 1.785, 11.803], [9.608, 0.195, 12.067], [6.718, 4.893, 7.462], [4.509, 2.993, 8.175], [5.868, 2.981, 9.081], [7.6, 8.615, 7.559], [0.058, 2.59, 12.7], [4.837, 7.421, 16.0], [6.536, 9.191, 10.004], [5.556, 5.339, 5.124], [1.045, 4.351, 5.785], [4.148, 10.02, 9.825], [8.348, 3.036, 8.125], [1.243, 9.675, 5.399], [5.83, 6.241, 10.202], [7.417, 6.198, 10.483], [0.204, 8.68, 6.175], [4.449, 8.073, 11.438], [5.494, 9.473, 13.807], [3.9, 9.094, 14.061], [0.865, 0.713, 9.06], [4.457, 6.346, 7.244], [7.806, 4.7, 9.944], [6.084, 6.92, 15.145], [7.862, 9.688, 6.344], [9.864, 2.401, 6.088], [10.748, 4.926, 11.684], [4.021, 10.445, 8.284], [7.293, 3.114, 5.676], [2.915, 6.08, 5.151], [0.733, 2.271, 9.519], [3.371, 5.82, 8.307], [4.822, 3.277, 6.595], [7.117, 3.914, 8.705], [9.782, 2.241, 10.267], [1.555, 5.878, 6.041], [4.413, 6.53, 10.908], [3.652, 4.265, 8.724], [3.831, 10.454, 5.164], [1.917, 5.953, 7.622], [3.85, 1.557, 8.374], [6.113, 4.17, 6.123], [1.184, 3.636, 12.062], [8.981, 9.902, 9.349], [7.806, 6.154, 12.021], [5.621, 10.097, 12.279], [1.891, 1.73, 6.017], [5.171, 9.845, 7.303], [6.033, 5.387, 14.572], [8.015, 0.734, 6.833], [0.844, 2.901, 6.521], [0.313, 9.57, 12.034], [9.223, 9.119, 5.666], [2.683, 10.059, 7.449], [0.941, 3.118, 8.135], [0.098, 9.783, 9.143], [7.833, 8.78, 9.148], [2.395, 0.167, 5.962], [8.247, 7.309, 9.672], [8.102, 2.603, 12.198], [8.362, 2.306, 6.654], [1.728, 2.89, 10.681], [4.749, 7.971, 5.245], [0.517, 7.113, 5.783], [4.431, 6.442, 5.63], [1.722, 10.102, 12.616], [0.293, 8.938, 7.782], [0.624, 9.067, 10.493], [5.069, 9.499, 5.704], [2.358, 6.647, 15.047], [7.147, 1.64, 19.485], [10.894, 0.106, 16.556], [4.604, 8.676, 21.814], [5.721, 6.928, 22.103], [7.086, -0.075, 23.576], [11.169, 3.407, 19.996], [4.602, 5.181, 21.815], [5.719, -0.074, 22.1], [5.811, 3.487, 19.899], [2.098, 4.027, 13.311], [8.385, 8.67, 23.204], [4.604, 1.678, 21.813], [1.082, 8.767, 17.734], [9.854, 5.174, 21.815], [7.13, 1.67, 21.617], [9.529, -0.08, 23.626], [3.66, 8.447, 18.268], [10.273, 6.861, 18.107], [3.136, 8.675, 23.208], [2.19, 4.946, 19.482], [4.28, 3.428, 23.627], [3.066, 3.048, 19.02], [8.343, 3.292, 19.84], [9.529, 3.419, 23.625], [5.719, 3.429, 22.101], [9.534, 6.922, 23.632], [8.381, 1.67, 23.202], [4.689, -0.181, 18.064], [10.322, 6.713, 16.15], [3.909, 1.629, 13.686], [3.133, 1.677, 23.203], [9.718, 3.342, 18.396], [1.837, 3.427, 23.577], [9.856, 8.67, 21.814], [2.061, 8.885, 19.503], [7.519, 6.78, 15.913], [10.973, 6.922, 22.106], [10.969, 3.422, 22.102], [1.884, 8.665, 21.624], [8.384, 5.171, 23.204], [8.288, 1.861, 17.765], [7.348, 8.924, 19.403], [4.285, 6.929, 23.634], [1.744, 1.613, 19.553], [6.425, 6.956, 19.893], [0.99, 4.947, 17.901], [3.135, 0.206, 19.309], [7.132, 8.668, 21.62], [7.092, 6.922, 23.577], [4.609, 3.746, 17.84], [3.61, 3.845, 16.127], [7.087, 3.425, 23.575], [3.133, 5.177, 23.207], [11.255, -0.157, 20.032], [1.88, 1.67, 21.619], [9.06, -0.156, 15.854], [7.701, 4.571, 15.818], [7.132, 5.172, 21.619], [1.194, 1.425, 15.341], [1.882, 5.171, 21.621], [8.882, 8.13, 18.48], [8.307, 0.07, 19.818], [4.28, -0.072, 23.626], [9.853, 1.669, 21.811], [5.57, 1.697, 17.721], [1.842, 6.921, 23.582], [1.838, -0.073, 23.576], [5.732, -0.077, 19.94], [7.138, 5.104, 19.486], [1.14, 6.921, 19.775], [10.97, -0.079, 22.102], [6.179, -0.019, 14.833], [10.442, 8.226, 12.856], [4.376, 3.813, 13.961], [3.857, 5.428, 18.65], [8.907, 4.51, 12.399], [2.627, 0.418, 14.365], [6.515, 4.604, 17.551], [2.346, 7.528, 13.027], [3.905, 5.713, 12.163], [9.461, 3.87, 16.483], [9.145, 8.118, 14.852], [7.217, 0.992, 16.254], [6.593, 9.74, 17.601], [6.36, 8.058, 13.942], [11.017, 1.656, 17.957], [2.989, 8.249, 16.287], [3.492, -0.198, 16.364], [6.942, 2.788, 15.338], [8.991, 5.4, 18.702], [1.05, 4.638, 15.555], [1.315, 9.255, 15.26], [9.087, 4.98, 14.227]]}, "notes_on_the_results": {"known_limit": "Where our DFT code holds a lanthanide's 4f shell in the core, it uses pslibrary's PAW files with an added f projector. That projector was set by agreement with VASP, so a repeat in VASP isn't wholly independent. "}, "run_times": ["melt and quench of 2 cells with the learned potential PET-MAD, 64 runs (166 atoms): 2,256 to 5,454 s each on 4 vCPUs (AMD EPYC, Intel Xeon).", "r²SCAN relaxation in our DFT code, 128 runs (166 atoms): 138 to 1,035 s each on 16 vCPUs (AMD EPYC, Intel Xeon).", "HSE06 single point in our DFT code, 4 runs (166 atoms): 427 to 1,024 s each on 16 vCPUs (AMD EPYC, Intel Xeon)."]}